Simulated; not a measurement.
{"formula": "Ba4Cu3Ge20", "space_group": "Pm-3n", "property": "sound speeds, the Debye temperature, and rough estimates of the thermal conductivity", "method": {"name": "Christoffel's equation for sound, starting from the crystal as relaxed in vdW-DF-cx", "program": "VASP 6.6.1", "in_general": "The elastic constants, from strained cells in the ground state's own method, give the speeds and the Debye temperature. Cahill's model gives the conductivity of a glass, and Slack's formula a rough one for the crystal, with no scattering calculated and the anharmonicity guessed from Poisson's ratio. In our test on 51 measured crystals, with r²SCAN's elastic constants, Slack's was typically off by a factor of 2.6, either way. The ground state's own program gives the stresses. Our own scripts fit the elastic constants to them, and apply the published formulas."}, "structure": {"cell": {"a": 10.637}, "sites": [["Ba", "2a", 0, 0, 0], ["Ba", "6c", 0.25, 0, 0.5], ["Cu", "6d", 0.25, 0.5, 0], ["Ge", "16i", 0.183, 0.183, 0.183], ["Ge", "24k", 0, 0.1195, 0.3174]], "relaxed_in": "vdW-DF-cx", "starting_structure": "a measured one from the Crystallography Open Database"}, "values": {"longitudinal_sound_speed_of_a_polycrystal_in_km/s": null, "shear_sound_speed_of_a_polycrystal_in_km/s": null, "Debye_mean_of_the_sound_speeds_in_km/s": null, "highest_sound_speed_in_any_direction_in_km/s": null, "lowest_sound_speed_in_any_direction_in_km/s": null, "acoustic_impedance_of_a_polycrystal_in_MRayl": null, "Debye_temperature_from_the_elastic_constants_in_K": null, "least_lattice_thermal_conductivity_at_300_K_by_Cahill's_model_in_W/(m_K)": null, "lattice_thermal_conductivity_at_300_K_by_Slack's_formula_in_W/(m_K)": null}, "notes_on_the_results": {"notes": ["Sound, from the elastic constants by VASP's vdW-DF-cx: not settled, since a strained cell's calculation failed."]}, "run_times": {"this_calculation": ["The learned potential PET-OMat, finite-difference Hessian to precondition DFT's relaxation (54 atoms): 19 s on 4 vCPUs (AMD EPYC).", "VASP, vdW-DF-cx relaxation in a fixed cell for the elastic constants, unfinished (54 atoms, 6×6×6 k-mesh): 5.0 h on 32 vCPUs (AMD EPYC).", "Together these used 160 vCPU-hours."]}}